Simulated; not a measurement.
{"series": "dissociative adsorption, as the face changes (reaction: CCl₄(g) → CCl₃* + Cl*; crystal: InP; cover of the other sites: none)", "what_changes": "the face", "about": "These values are gathered from the members' own records, and the series may have further members that aren't given here. A pair of members is compared in the methods that have both. The methods disagree on it if two put it in opposite orders, each by more than any stated margin, and it's otherwise too close to tell if one is within that margin. Signs are counted likewise. A percentage is null where the mean size is within the margin. Agreement between methods doesn't show that they're right.", "quantities": [{"quantity": "the barrier from the lowest earlier minimum on the surface to the saddle, in eV", "methods_and_checks": ["Plane-wave PAW DFT on slabs in the DFT code, with no zero-point terms. A learned potential proposed the structures, r²SCAN+rVV10 converged them, and any other method is a single point on those. This sort of step missed our check against measurements. Against 3 measured activation energies of hydrides' and HCl's sticking on Si(001) and Ge(001), with zero-point terms added and the lowest of our mechanisms for each, r²SCAN+rVV10 was off by 0.33 eV on average (98% of their mean size), and too low in each. On the same structures the error was 0.26 eV (77%) in HSE06-D3(BJ), 0.21 eV (62%) in rev-vdW-DF2, 0.19 eV (57%) in RPBE. An apparent activation energy of sticking is only a rough measure of the saddle's energy from the gas. RPBE has no dispersion term, so can put a state that dispersion binds, as it does a large adsorbed molecule, far too high. The methods' agreement is therefore also counted without it."], "members": [{"member": "(001)-2×4 with mixed dimers, at the two atoms of one dimer (bare In and bare P)", "r²SCAN+rVV10": 0.35, "HSE06-D3(BJ)": 0.6, "rev-vdW-DF2": 0.32, "RPBE": 0.22}, {"member": "(111)A-2×2, at two bonded surface atoms (bare In and bare P)", "note": "Its own record lists a doubt. One of its states has partly filled levels, and so no true spin state.", "r²SCAN+rVV10": 0.48, "HSE06-D3(BJ)": 0.83, "rev-vdW-DF2": 0.45, "RPBE": 0.39}], "agreement": {"margin": 0.03, "all methods but RPBE": {"on_each_member's_sign": {"agree": 2, "disagree": 0}, "on_each_pair's_order": {"agree": 1, "disagree": 0}}, "all methods": {"on_each_member's_sign": {"agree": 2, "disagree": 0}, "on_each_pair's_order": {"agree": 1, "disagree": 0}}, "HSE06-D3(BJ) against r²SCAN+rVV10": {"on_each_member's_sign": {"agree": 2, "disagree": 0}, "on_each_pair's_order": {"agree": 1, "disagree": 0}, "mean_difference": 0.3, "mean_absolute_difference_as_percent_of_the_mean_size": 72.3, "mean_absolute_difference_in_changes_between_members_as_percent_of_their_mean_size": 76.9}, "rev-vdW-DF2 against r²SCAN+rVV10": {"on_each_member's_sign": {"agree": 2, "disagree": 0}, "on_each_pair's_order": {"agree": 1, "disagree": 0}, "mean_difference": -0.03, "mean_absolute_difference_as_percent_of_the_mean_size": 7.2, "mean_absolute_difference_in_changes_between_members_as_percent_of_their_mean_size": 0.0}, "RPBE against r²SCAN+rVV10": {"on_each_member's_sign": {"agree": 2, "disagree": 0}, "on_each_pair's_order": {"agree": 1, "disagree": 0}, "mean_difference": -0.11, "mean_absolute_difference_as_percent_of_the_mean_size": 26.5, "mean_absolute_difference_in_changes_between_members_as_percent_of_their_mean_size": 30.8}}}, {"quantity": "the largest rise on the whole way from the reactants to the products, any desorption included, in eV", "methods_and_checks": ["Plane-wave PAW DFT on slabs in the DFT code, with no zero-point terms. A learned potential proposed the structures, r²SCAN+rVV10 converged them, and any other method is a single point on those. This sort of step missed our check against measurements. Against 3 measured activation energies of hydrides' and HCl's sticking on Si(001) and Ge(001), with zero-point terms added and the lowest of our mechanisms for each, r²SCAN+rVV10 was off by 0.33 eV on average (98% of their mean size), and too low in each. On the same structures the error was 0.26 eV (77%) in HSE06-D3(BJ), 0.21 eV (62%) in rev-vdW-DF2, 0.19 eV (57%) in RPBE. An apparent activation energy of sticking is only a rough measure of the saddle's energy from the gas. RPBE has no dispersion term, so can put a state that dispersion binds, as it does a large adsorbed molecule, far too high. The methods' agreement is therefore also counted without it."], "members": [{"member": "(001)-2×4 with mixed dimers, at the two atoms of one dimer (bare In and bare P)", "r²SCAN+rVV10": 0.35, "HSE06-D3(BJ)": 0.6, "rev-vdW-DF2": 0.32, "RPBE": 0.34}, {"member": "(111)A-2×2, at two bonded surface atoms (bare In and bare P)", "note": "Its own record lists a doubt. One of its states has partly filled levels, and so no true spin state.", "r²SCAN+rVV10": 0.48, "HSE06-D3(BJ)": 0.83, "rev-vdW-DF2": 0.45, "RPBE": 0.61}], "agreement": {"margin": 0.03, "all methods but RPBE": {"on_each_member's_sign": {"agree": 2, "disagree": 0}, "on_each_pair's_order": {"agree": 1, "disagree": 0}}, "all methods": {"on_each_member's_sign": {"agree": 2, "disagree": 0}, "on_each_pair's_order": {"agree": 1, "disagree": 0}}, "HSE06-D3(BJ) against r²SCAN+rVV10": {"on_each_member's_sign": {"agree": 2, "disagree": 0}, "on_each_pair's_order": {"agree": 1, "disagree": 0}, "mean_difference": 0.3, "mean_absolute_difference_as_percent_of_the_mean_size": 72.3, "mean_absolute_difference_in_changes_between_members_as_percent_of_their_mean_size": 76.9}, "rev-vdW-DF2 against r²SCAN+rVV10": {"on_each_member's_sign": {"agree": 2, "disagree": 0}, "on_each_pair's_order": {"agree": 1, "disagree": 0}, "mean_difference": -0.03, "mean_absolute_difference_as_percent_of_the_mean_size": 7.2, "mean_absolute_difference_in_changes_between_members_as_percent_of_their_mean_size": 0.0}, "RPBE against r²SCAN+rVV10": {"on_each_member's_sign": {"agree": 2, "disagree": 0}, "on_each_pair's_order": {"agree": 1, "disagree": 0}, "mean_difference": 0.06, "mean_absolute_difference_as_percent_of_the_mean_size": 16.9, "mean_absolute_difference_in_changes_between_members_as_percent_of_their_mean_size": 107.7}}}, {"quantity": "the saddle's energy from the gas, in eV", "methods_and_checks": ["Plane-wave PAW DFT on slabs in the DFT code, with no zero-point terms. A learned potential proposed the structures, r²SCAN+rVV10 converged them, and any other method is a single point on those. This sort of step missed our check against measurements. Against 3 measured activation energies of hydrides' and HCl's sticking on Si(001) and Ge(001), with zero-point terms added and the lowest of our mechanisms for each, r²SCAN+rVV10 was off by 0.33 eV on average (98% of their mean size), and too low in each. On the same structures the error was 0.26 eV (77%) in HSE06-D3(BJ), 0.21 eV (62%) in rev-vdW-DF2, 0.19 eV (57%) in RPBE. An apparent activation energy of sticking is only a rough measure of the saddle's energy from the gas. RPBE has no dispersion term, so can put a state that dispersion binds, as it does a large adsorbed molecule, far too high. The methods' agreement is therefore also counted without it."], "members": [{"member": "(001)-2×4 with mixed dimers, at the two atoms of one dimer (bare In and bare P)", "r²SCAN+rVV10": -0.1, "HSE06-D3(BJ)": 0.1, "rev-vdW-DF2": -0.06, "RPBE": 0.34}, {"member": "(111)A-2×2, at two bonded surface atoms (bare In and bare P)", "note": "Its own record lists a doubt. One of its states has partly filled levels, and so no true spin state.", "r²SCAN+rVV10": 0.0, "HSE06-D3(BJ)": 0.26, "rev-vdW-DF2": 0.05, "RPBE": 0.61}], "agreement": {"margin": 0.03, "all methods but RPBE": {"on_each_member's_sign": {"agree": 0, "disagree": 1, "too_close_to_tell": 1}, "on_each_pair's_order": {"agree": 1, "disagree": 0}}, "all methods": {"on_each_member's_sign": {"agree": 0, "disagree": 1, "too_close_to_tell": 1}, "on_each_pair's_order": {"agree": 1, "disagree": 0}}, "HSE06-D3(BJ) against r²SCAN+rVV10": {"on_each_member's_sign": {"agree": 0, "disagree": 1, "too_close_to_tell": 1}, "on_each_pair's_order": {"agree": 1, "disagree": 0}, "mean_difference": 0.23, "mean_absolute_difference_as_percent_of_the_mean_size": 460.0, "mean_absolute_difference_in_changes_between_members_as_percent_of_their_mean_size": 60.0}, "rev-vdW-DF2 against r²SCAN+rVV10": {"on_each_member's_sign": {"agree": 1, "disagree": 0, "too_close_to_tell": 1}, "on_each_pair's_order": {"agree": 1, "disagree": 0}, "mean_difference": 0.045, "mean_absolute_difference_as_percent_of_the_mean_size": 90.0, "mean_absolute_difference_in_changes_between_members_as_percent_of_their_mean_size": 10.0}, "RPBE against r²SCAN+rVV10": {"on_each_member's_sign": {"agree": 0, "disagree": 1, "too_close_to_tell": 1}, "on_each_pair's_order": {"agree": 1, "disagree": 0}, "mean_difference": 0.525, "mean_absolute_difference_as_percent_of_the_mean_size": 1050.0, "mean_absolute_difference_in_changes_between_members_as_percent_of_their_mean_size": 170.0}}}, {"quantity": "the adsorption energy, in eV", "methods_and_checks": ["Plane-wave PAW DFT on slabs in the DFT code, with no zero-point terms. A learned potential proposed the structures, r²SCAN+rVV10 converged them, and any other method is a single point on those. This sort of step missed our check against measurements. Against 3 measured activation energies of hydrides' and HCl's sticking on Si(001) and Ge(001), with zero-point terms added and the lowest of our mechanisms for each, r²SCAN+rVV10 was off by 0.33 eV on average (98% of their mean size), and too low in each. On the same structures the error was 0.26 eV (77%) in HSE06-D3(BJ), 0.21 eV (62%) in rev-vdW-DF2, 0.19 eV (57%) in RPBE. An apparent activation energy of sticking is only a rough measure of the saddle's energy from the gas. RPBE has no dispersion term, so can put a state that dispersion binds, as it does a large adsorbed molecule, far too high. The methods' agreement is therefore also counted without it."], "members": [{"member": "(001)-2×4 with mixed dimers, at the two atoms of one dimer (bare In and bare P)", "r²SCAN+rVV10": -0.45, "HSE06-D3(BJ)": -0.5, "rev-vdW-DF2": -0.37, "RPBE": 0.12}, {"member": "(111)A-2×2, at two bonded surface atoms (bare In and bare P)", "note": "Its own record lists a doubt. One of its states has partly filled levels, and so no true spin state.", "r²SCAN+rVV10": -0.48, "HSE06-D3(BJ)": -0.56, "rev-vdW-DF2": -0.4, "RPBE": 0.22}], "agreement": {"margin": 0.03, "all methods but RPBE": {"on_each_member's_sign": {"agree": 2, "disagree": 0}, "on_each_pair's_order": {"agree": 0, "disagree": 0, "too_close_to_tell": 1}}, "all methods": {"on_each_member's_sign": {"agree": 0, "disagree": 2}, "on_each_pair's_order": {"agree": 0, "disagree": 1}}, "HSE06-D3(BJ) against r²SCAN+rVV10": {"on_each_member's_sign": {"agree": 2, "disagree": 0}, "on_each_pair's_order": {"agree": 0, "disagree": 0, "too_close_to_tell": 1}, "mean_difference": -0.065, "mean_absolute_difference_as_percent_of_the_mean_size": 14.0, "mean_absolute_difference_in_changes_between_members_as_percent_of_their_mean_size": null}, "rev-vdW-DF2 against r²SCAN+rVV10": {"on_each_member's_sign": {"agree": 2, "disagree": 0}, "on_each_pair's_order": {"agree": 0, "disagree": 0, "too_close_to_tell": 1}, "mean_difference": 0.08, "mean_absolute_difference_as_percent_of_the_mean_size": 17.2, "mean_absolute_difference_in_changes_between_members_as_percent_of_their_mean_size": null}, "RPBE against r²SCAN+rVV10": {"on_each_member's_sign": {"agree": 0, "disagree": 2}, "on_each_pair's_order": {"agree": 0, "disagree": 0, "too_close_to_tell": 1}, "mean_difference": 0.635, "mean_absolute_difference_as_percent_of_the_mean_size": 136.6, "mean_absolute_difference_in_changes_between_members_as_percent_of_their_mean_size": null}}}, {"quantity": "the reaction energy, in eV", "methods_and_checks": ["Plane-wave PAW DFT on slabs in the DFT code, with no zero-point terms. A learned potential proposed the structures, r²SCAN+rVV10 converged them, and any other method is a single point on those. This sort of step missed our check against measurements. Against 3 measured activation energies of hydrides' and HCl's sticking on Si(001) and Ge(001), with zero-point terms added and the lowest of our mechanisms for each, r²SCAN+rVV10 was off by 0.33 eV on average (98% of their mean size), and too low in each. On the same structures the error was 0.26 eV (77%) in HSE06-D3(BJ), 0.21 eV (62%) in rev-vdW-DF2, 0.19 eV (57%) in RPBE. An apparent activation energy of sticking is only a rough measure of the saddle's energy from the gas. RPBE has no dispersion term, so can put a state that dispersion binds, as it does a large adsorbed molecule, far too high. The methods' agreement is therefore also counted without it."], "members": [{"member": "(001)-2×4 with mixed dimers, at the two atoms of one dimer (bare In and bare P)", "r²SCAN+rVV10": -2.43, "HSE06-D3(BJ)": -2.56, "rev-vdW-DF2": -2.17, "RPBE": -1.46}, {"member": "(111)A-2×2, at two bonded surface atoms (bare In and bare P)", "note": "Its own record lists a doubt. One of its states has partly filled levels, and so no true spin state.", "r²SCAN+rVV10": -1.15, "HSE06-D3(BJ)": -1.22, "rev-vdW-DF2": -0.95, "RPBE": 0.01}], "agreement": {"margin": 0.03, "all methods but RPBE": {"on_each_member's_sign": {"agree": 2, "disagree": 0}, "on_each_pair's_order": {"agree": 1, "disagree": 0}}, "all methods": {"on_each_member's_sign": {"agree": 1, "disagree": 0, "too_close_to_tell": 1}, "on_each_pair's_order": {"agree": 1, "disagree": 0}}, "HSE06-D3(BJ) against r²SCAN+rVV10": {"on_each_member's_sign": {"agree": 2, "disagree": 0}, "on_each_pair's_order": {"agree": 1, "disagree": 0}, "mean_difference": -0.1, "mean_absolute_difference_as_percent_of_the_mean_size": 5.6, "mean_absolute_difference_in_changes_between_members_as_percent_of_their_mean_size": 4.7}, "rev-vdW-DF2 against r²SCAN+rVV10": {"on_each_member's_sign": {"agree": 2, "disagree": 0}, "on_each_pair's_order": {"agree": 1, "disagree": 0}, "mean_difference": 0.23, "mean_absolute_difference_as_percent_of_the_mean_size": 12.8, "mean_absolute_difference_in_changes_between_members_as_percent_of_their_mean_size": 4.7}, "RPBE against r²SCAN+rVV10": {"on_each_member's_sign": {"agree": 1, "disagree": 0, "too_close_to_tell": 1}, "on_each_pair's_order": {"agree": 1, "disagree": 0}, "mean_difference": 1.06, "mean_absolute_difference_as_percent_of_the_mean_size": 59.5, "mean_absolute_difference_in_changes_between_members_as_percent_of_their_mean_size": 14.8}}}]}